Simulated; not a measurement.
{"formula": "Ba3ScTa2O9", "space_group": "P-3m1", "property": "optical response and colour of a metal", "method": {"name": "r²SCAN", "program": "dft", "known_error": "In our tests on 21 metals, its reflectance near 633 nm missed the measured one by 4 percentage points in the median, but by 19 to 28 in copper, TiN and AuAl₂, and in an earlier test by 38 in VN."}, "notes": ["The spectrum is that of independent particles, without local fields or spin–orbit coupling. The free electrons' damping isn't calculated, but taken as 0.1 eV. The transitions between bands are smeared by 0.1 eV, and their lifetimes, which would smooth peaks and dips, are left out.", "A reflectance is a flat surface's at normal incidence, and the colour is that of its mirror reflection in daylight. They and ε are means over polarisations. The film is free-standing and has that mean ε, and the sunlight is AM1.5G. The sphere is far smaller than the wavelength, and a value for a range is a mean over photon energy.", "The lowest plasmon is taken as the first energy at which ε₁ rises through zero with an ε₂ under 2, or under 5 if that zero is sharp. The strongest peak of energy loss can lie far higher."], "structure": {"cell": {"a": 5.815, "c": 7.121}, "sites": [["Ba", "1a", 0, 0, 0], ["Ba", "2d", "1/3", "2/3", 0.3368], ["Sc", "1b", 0, 0, 0.5], ["Ta", "2d", "1/3", "2/3", 0.8311], ["O", "3e", 0.5, 0, 0], ["O", "6i", 0.1714, 0.8286, 0.6741]], "relaxed_in": "r²SCAN", "starting_structure": "a calculated one from the Alexandria database"}, "values": {"unscreened_plasma_energy_of_free_electrons_eV": 2.92, "least_unscreened_plasma_energy_over_polarisations_eV": 2.86, "polarisation_of_plasmon_and_onset": "none, as they are those of the mean ε", "lowest_plasmon_eV": 1.35, "interband_onset_eV": null, "width_of_clear_window_above_plasmon_eV": 3.35, "reflectance_percent": {"450 nm": 9, "550 nm": 6, "633 nm": 5, "650 nm": 5}, "permittivity_at_633_nm": {"ε1": 2.2, "ε2": 0.81}, "interband_ε2": {"0.5 eV": 0.33, "0.75 eV": 0.08, "1 eV": 0.04, "1.25 eV": 0.21, "1.5 eV": 0.37, "2 eV": 0.64, "3 eV": 0.02, "5 eV": 1.8}, "colour_CIELAB": {"L*": 29, "a*": 0, "b*": -12, "C*": 12}, "sunlight_absorbed_by_an_opaque_piece_percent": 72, "daylight_through_a_10_nm_film_percent": 96, "width_of_hyperbolic_range_eV": 0.0, "absorption_of_a_small_sphere_in_water_um2_per_um3": {"400 to 700 nm": 1.7, "700 to 1350 nm": 23}, "mean_interband_ε2_from_800_to_2500_nm": 0.17}, "ground_state": {"method": "r²SCAN", "program": "dft", "energy_above_hull_meV_per_atom": 16, "magnetic_order": "none"}, "notes_on_the_results": {"notes": ["With the transitions between bands, the lowest plasmon lies at 1.35 eV, where the mean ε₁ rises through zero and ε₂, with the free electrons' part, is 0.65. By axis, the lowest plasmons are: 1.39 eV across c and 1.27 eV along c.", "Up to 8 eV, the mean ε₂ of the transitions between bands has local peaks of 0.70 at 2.0 eV and 6.0 at 6.8 eV. It is already over 1 at 0.3 eV, the lowest energy that is looked at, so no onset is given. But it falls under 1 higher up. Counting only energies below 5 eV, it stays there longest from 0.37 eV, and that stretch ends at 4.70 eV. It stays under 1 from the plasmon up to 4.70 eV, which is a clear window of 3.35 eV.", "Between 0.5 and 5 eV, a small sphere of it in water absorbs with its most prominent peak at 1.05 eV, where its cross-section for each volume is 113 μm² per μm³ and ε is −3.6 + 0.78i for the polarisation that absorbs most. The sphere's plasmon needs ε₁ near −3.5 and a small ε₂.", "From 1.27 eV to 1.38 eV, ε₁ is negative for one polarisation and positive for another. But to count as hyperbolic it has to be larger in size than ε₂ in both, and no such range is 0.05 eV wide. Within that stretch it comes nearest at 1.35 eV, where ε is −0.26 + 0.47i across c and 0.52 + 1.0i along c.", "The remaining notes are on the crystal's structure and ground state.", "The ground state's Fermi level lies about 0.5 eV above a gap of about 3.5 eV, with 1 electron between them for every 15 atoms."]}, "run_times": {"this_property": ["r²SCAN single point with independent-particle optics (15 atoms, 288 k-points, 158 bands, k·p interpolation between the k-points): 90 s on 4 vCPUs (AMD EPYC)."]}}